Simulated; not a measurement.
{"formula": "YbCl2", "space_group": "Pbca", "property": "orbital make-up of the electronic states", "method": {"name": "r²SCAN, with Löwdin's projections of the states", "program": "our DFT code", "known_error": "In our tests on 61 crystals, our DFT code and VASP agreed within 0.05 eV on a centre and 1 point on a share nine times in ten, but another choice of orbitals often changes a share by 10 to 60% of itself, and typically moves a centre by 0.1 eV, or by 0.3 for an early metal's d and 0.7 for a metal's p."}, "notes": ["Our DFT code projects the states on free atoms' orbitals, made orthogonal by Löwdin's method, and our own script averages over energy, so counts and shares are approximate.", "A shell's centre is the mean energy of the middle 80% of its filled states, over all its element's atoms, and its marks are the means around their 10% and 90% points. Its count includes its share of the bonds, so a formally empty shell has one too.", "Energies are from the valence-band top, and states are counted down to −12 eV, or −17 for Yb 5d and Cl 3p. A shell may have gaps between its marks, so its centre is a mean and needn't be a level. Weight in a distant band can pull a mark far out, and the centre too.", "The shares of the highest filled and the lowest empty state are means over any states that are degenerate with them. Those within 0.3 eV can differ, since a flatter band nearby can outweigh that state.", "The d shell of Yb is wide enough to take in part of the neighbours' states, so its weight in the filled states can be too high.", "These states are calculated without spin–orbit coupling, which would split Yb 4f.", "The remaining notes are on the crystal's structure and ground state.", "r²SCAN binds trivalent Yb too weakly, by about 0.6 eV for each Yb atom beyond its usual error, and divalent YbCl₂ by 0.4, in our tests against measurement.", "r²SCAN puts ytterbium's filled 4f states too high, so the real gap may be much wider than r²SCAN's.", "With spin–orbit coupling a gap in r²SCAN is usually too narrow, so it needn't be nearer the real one than the gap without."], "caution": "Some of these results are doubtful; see the notes after them.", "values": {"filled_shells": {"Yb 5d": {"electrons_per_atom": 0.9, "centre_eV": -6.47, "lower_mark_eV": -7.5, "upper_mark_eV": -4.9}, "Yb 4f": {"electrons_per_atom": 14.0, "centre_eV": -0.08, "lower_mark_eV": -0.1, "upper_mark_eV": 0.0}, "Cl 3p": {"electrons_per_atom": 5.4, "centre_eV": -6.09, "lower_mark_eV": -7.3, "upper_mark_eV": -5.1}}, "shares_within_0.3_eV_of_the_valence_band_top_percent": {"Yb 4f": 99}, "shares_within_0.3_eV_of_the_conduction_band_bottom_percent": {"Yb 5d": 21, "Cl 3p": 3, "Yb 4f": 1, "the rest": 76}, "shares_of_the_highest_filled_state_percent": {"Yb 4f": 98, "Cl 3p": 1}, "shares_of_the_lowest_empty_state_percent": {"Yb 5d": 2, "Yb 4f": 1, "the rest": 97}}, "structure": {"cell": {"a": 6.647, "b": 13.002, "c": 6.896}, "sites": [["Yb", "8c", 0.23, 0.1115, 0.0465], ["Cl", "8c", 0.0028, 0.0303, 0.7357], ["Cl", "8c", 0.1479, 0.706, 0.3858]], "relaxed_in": "r²SCAN", "starting_structure": "a calculated one from the Materials Project"}, "ground_state": {"method": "r²SCAN", "program": "our DFT code", "energy_above_hull_meV_per_atom": 0, "magnetic_order": "none"}, "notes_on_the_results": {"notes": ["The rest of the states lies in shells that aren't named, such as most elements' outer s, or in no orbital, as between the atoms. At the conduction-band bottom it is so large that the named shells are a poor description. Most metals' empty p shells aren't projected on, so their neighbours' counts and shares take in part of that weight.", "The remaining notes are on the crystal's structure and ground state.", "The ground state's band edges weren't searched for again with spin–orbit coupling, so its gap with that may be too wide."]}, "run_times": {"this_property": ["Our DFT code, r²SCAN single point with density of states (24 atoms, 48 k-points, 360-point k-mesh for the density of states): 70 s on 16 vCPUs (AMD EPYC)."]}}